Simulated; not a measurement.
{"formula": "CuCrO2", "space_group": "R-3m", "property": "the elastic constants, and the bulk, shear and Young's moduli, in a hybrid", "method": {"name": "small strains in a hybrid, starting from the crystal as relaxed in HSEsol", "program": "dft", "run_in": "HSEsol", "as_run": ["The DFT code strained the relaxed crystal in HSEsol. Its stresses aren't corrected for its coarse k-mesh, since r²SCAN may not hold this insulator's state."], "by_quantity": ["bulk modulus: HSEsol, Hill's mean"], "in_general": "The crystal is strained slightly along each independent direction, in the hybrid that relaxed it and its own magnetic order. Each cell's atoms are relaxed on a coarse k-mesh, and r²SCAN's change of stress on a fine one corrects for that, except in a magnetic or correlated insulator, or where a strain nearly closes r²SCAN's gap. The moduli are Hill's means at 0 K. The DFT code relaxes the crystal and each strained cell's atoms, and gives the stresses. Our own scripts combine them and fit the constants."}, "caution": "Some of these results are doubtful; see the notes after them.", "structure": {"cell": {"a": 2.945, "c": 16.924}, "sites": [["Cu", "3a", 0, 0, 0], ["Cr", "3b", 0, 0, 0.5], ["O", "6c", 0, 0, 0.1079]], "relaxed_in": "HSEsol", "starting_structure": "a measured one from the Crystallography Open Database"}, "values": {"bulk_modulus_in_GPa": 185, "shear_modulus_in_GPa": 62, "Young's_modulus_in_GPa": 167}, "notes_on_the_results": {"notes": ["The DFT code strained the relaxed crystal in HSEsol. Its stresses aren't corrected for its coarse k-mesh, since r²SCAN may not hold this insulator's state.", "Elastic constants in GPa (atoms relaxed under strains of about 1%, x along a and y in the plane of a and b, averaged over magnetic domains): C₁₁ = 261, C₁₂ = 87.2, C₁₃ = 142, C₃₃ = 523, C₄₄ = 29.0, C₁₄ = −3.5.", "A polycrystal, by Hill's mean: bulk modulus 185 GPa, shear modulus 61.8 GPa, Young's modulus 167 GPa, Poisson's ratio 0.35. The crystal is so anisotropic that the mean is only a rough guide, since Reuss's and Voigt's bounds put the shear modulus between 49.6 and 73.9 GPa."]}, "run_times": {"this_calculation": ["HSEsol relaxation in a fixed cell for the elastic constants, 9 runs (16 atoms, 36 k-points, spin-polarised): from 2.7 min (2 steps) to 17 min (4 steps) on 16 vCPUs, summing to 74 min."]}}